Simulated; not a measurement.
{"formula": "Sr2YSbO6", "space_group": "P2_1/c", "property": "point defect", "of": {"defect": "N on O's site", "site": ["O", "4e", 0.2683, 0.7008, 0.039]}, "method": {"name": "r²SCAN supercell at one k-point, searched from several starting structures in PBEsol, relaxed in VASP, given its energies by single points in our DFT code, corrected for its size, and set against HSE06's band edges", "program": "VASP 6.6.1 for the supercells' structures, with our DFT code for their energies, our DFT code for the band edges and the permittivity, and pydefect 0.10.1 for the correction", "known_error": "Twenty-four acceptors' levels were 0.26 eV from measured ones on average, and mostly too deep; formation energies were 0.5 eV off for Schottky and Frenkel pairs, nearly all in halides, and a like calculation of neutral oxygen vacancies was 0.8 eV off. All those tests but the oxygen vacancies' had VASP's energies for the supercells, and not our DFT code's. The cells weren't relaxed again in our DFT code, which would usually change the energies only slightly. A capture's relaxation and emission peak are more sensitive to that."}, "notes": ["Charges from +1 to −1 were calculated, in a supercell of 80 atoms whose images lie 11.6 Å apart. There, at one mean-value k-point, away from Γ, VASP relaxed twelve defect structures with PBEsol, and then, with r²SCAN, the best at each charge that the defect held. A relaxation stops, often at its first step in the second functional, once it is predicted to gain under 4 meV more in the first or 8 meV in the second, and that gain is counted. One that runs out of steps may have up to 50 meV left. The size correction (after Kumagai and Oba) uses a static permittivity of 15.4 to 17.5 by axis. Of three sites it is on the one that is lowest at a charge of −1, by 0.00 and 0.03 eV in PBEsol. Its other charges were started only there, and on another site its levels may differ.", "Each charge's spin was chosen at a k-point that splits degenerate levels, and in PBEsol unless another came close there, so a higher one may be the true one. Only the nearest neighbours are listed, so longer bonds may be left out. HSE06 often makes so wide a gap too narrow, by a few tenths of an eV or, in the widest, by over 2 eV, so levels may lie further from one edge or both than is given, and one just inside the true gap may be missed. The edges' error also passes into the formation energies of charged states, and of those with a shallow or localised carrier.", "The remaining notes are on the crystal's structure and ground state.", "The gap in r²SCAN is typically 20 to 30% too narrow, by our tests."], "caution": "The crystal's structure or ground state is in some doubt; see the notes after the results.", "structure": {"cell": {"a": 5.814, "b": 5.865, "c": 10.07, "beta": 125.03}, "sites": [["Sr", "4e", 0.2583, 0.0328, 0.7505], ["Y", "2a", 0, 0, 0], ["Sb", "2d", 0.5, 0, 0.5], ["O", "4e", 0.1893, 0.0201, 0.2651], ["O", "4e", 0.2683, 0.7008, 0.039], ["O", "4e", 0.3438, 0.228, 0.0414]], "relaxed_in": "r²SCAN", "starting_structure": "a calculated one from the Materials Project"}, "values": {"host_band_gap_eV": 5.77, "stable_charges": [1, 0, -1], "transition_levels": [{"charges": "+1/0", "above_valence_band_eV": 1.52, "below_conduction_band_eV": 4.25}, {"charges": "0/-1", "above_valence_band_eV": 2.5, "below_conduction_band_eV": 3.27}], "formation_energy_with_fermi_level_at_valence_band_top_eV": {"+1": null, "0": 3.25, "-1": 5.75}, "formation_energy_with_fermi_level_in_mid_gap_eV": 2.86, "growth_for_these_energies": {"favours_the_defect": "most", "chemical_potentials_from_elements_at_0_K_eV": {"N": -1.03, "O": -3.13}, "in_equilibrium_with": ["N₂ gas at 1000 K and 1 bar", "elemental Sb", "solid SrO from the Materials Project", "solid SrY₂O₄ from the Materials Project"]}, "unpaired_electrons": {"+1": null, "0": 1, "-1": 0}, "capture_of_a_carrier": {"charge_before": 0, "captures": "electron", "zero_phonon_line_eV": 3.27, "relaxation_energy_eV": null, "mean_phonon_energy_meV": null, "huang_rhys_factor": null, "classical_barrier_to_nonradiative_capture_eV": null, "emission_peak_if_radiative_eV": null, "emission_width_at_300_K_eV": null}}, "ground_state": {"method": "r²SCAN", "program": "our DFT code", "energy_above_hull_meV_per_atom": 0, "magnetic_order": "none"}, "notes_on_the_results": {"notes": ["Aligned by the mean electrostatic potential, HSE06's valence-band top lies 0.80 eV below r²SCAN's, and its conduction-band bottom 0.23 eV above r²SCAN's, whose gap is 4.74 eV with the supercell's settings. These values leave out spin–orbit coupling, which hardly changes the ground state's gap. Unless it is said below, a deep level stays put while those edges move, so its depth changes by that edge's shift.", "The formation energies and levels are from single points in our DFT code with r²SCAN, at the same k-point, on the structures that VASP relaxed: the perfect cell's and the defect's at charges of +1, 0 and −1. The elements' energies are our DFT code's too, as the chemical potentials are. The structures, the spins, the orbitals that decide which states count and the relaxation that follows a capture are VASP's. So are r²SCAN's own gap and band edges above, and the energy by which the perfect crystal traps a carrier, which therefore compares only roughly with the energies here.", "At a charge of −1, it has 1 Sb at 1.97 Å, 1 Y at 2.17 Å and 3 Sr at 2.57 to 2.82 Å, where O had 1 Sb at 1.99 Å, 1 Y at 2.23 Å and 3 Sr at 2.56 to 2.93 Å. At a charge of 0, with one unpaired electron and 78% of the atoms' spin on one N, it has 1 Sb at 2.02 Å, 1 Y at 2.28 Å and 3 Sr at 2.65 to 2.90 Å, where O had 1 Sb at 1.99 Å, 1 Y at 2.23 Å and 3 Sr at 2.56 to 2.93 Å. At a charge of +1, with two unpaired electrons and 74% of the atoms' spin on one N, it has 1 Sb at 2.09 Å, 1 Y at 2.40 Å and 3 Sr at 2.79 to 3.00 Å, where O had 1 Sb at 1.99 Å, 1 Y at 2.23 Å and 3 Sr at 2.56 to 2.93 Å.", "At a charge of 0 the defect can capture an electron from the conduction-band bottom, which frees 3.27 eV. The energy that the atoms then give to phonons is too sensitive to the small forces that were left on the initial structure, so it isn't given, and nor is what follows from it. Any error in HSE06's gap passes into these energies. The electron is taken from its band's edge, though by this method it first traps itself in this crystal, by 0.75 eV, which would lower the zero-phonon line by as much.", "N₂ and O₂ are taken as no richer than at 1000 K and 1 bar, and all else is at 0 K. With the Fermi level less than 0.02 eV below the conduction-band bottom its energy is below zero, so it would form until it had pushed the Fermi level back.", "With two or more holes, this defect may have a lower structure than the search found, since the atoms around it can then bond or move in more ways than were tried. So the values that this is likeliest to change aren't given, and the others are for the structures that were found.", "The remaining notes are on the crystal's structure and ground state.", "Learned potentials relaxed some other structures of this formula and put them higher, and DFT didn't calculate them, so one may still be lower."]}, "run_times": {"this_property": ["Our DFT code, r²SCAN single point (20 atoms, 36 k-points): 12 s on 4 vCPUs (AMD EPYC).", "Our DFT code, HSE06 single point with band energies (20 atoms, 24 k-points, bands at 4 k-points): 97 s on 16 vCPUs (AMD EPYC).", "Our DFT code, r²SCAN single point with band energies (20 atoms, 64 k-points, bands at 4 k-points): 16 s on 4 vCPUs (AMD EPYC).", "Our DFT code, r²SCAN DFPT Γ-point phonons, permittivity and Born charges with their ground state (20 atoms, 36 k-points, further k-points of its own for the field's response): 40 s on 16 vCPUs (AMD EPYC).", "pydefect, finite-size charge corrections, 14 runs: 2 to 3 s each on 4 vCPUs, summing to 39 s.", "Our DFT code, r²SCAN single point, 4 runs (80 atoms, 1 k-point): from 13 s to 2.2 min (spin-polarised) on 4 vCPUs (Intel Xeon), summing to 5.5 min.", "Its runs, timed or not, include those on the perfect crystal, and any on an element, but not those behind its hull of competing phases."]}}